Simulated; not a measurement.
{"formula": "Zr3Fe", "space_group": "C2/m", "property": "phonon spectrum", "method": {"name": "harmonic phonons by finite displacements in r²SCAN", "program": "The DFT code for the forces and phonopy 4.13 for the interpolation, with our own scripts for the force constants and sums", "known_error": "In our tests on crystals that r²SCAN makes magnetic metals, the highest optical frequency at Γ, without any longitudinal shift, was typically 4% from the measured one and at worst 19% (12 crystals), but it gave a stable ferromagnet (hcp Co) a large imaginary mode in two programs."}, "notes": ["The force constants are from frozen waves at 12 distinct wavevectors, on a superlattice that is at least 14 Å across.", "The electrons are smeared by 0.15 eV, which weakens any anomaly that comes from the Fermi surface.", "The sums over the modes are given whether or not the crystal survives to each temperature, and leave out anharmonicity, thermal expansion, the electrons' part and the spins' part.", "The k-points can move a metal's low modes far: in our tests a denser mesh raised one by half in one metal, and made a large imaginary one real in another.", "An instability that the Fermi surface causes between the calculated wavevectors could be missed, as could a weak one to a uniform strain.", "The Debye temperature is that of a Debye spectrum with the same mean frequency, and can lie far from the usual one, which rests on the sound waves.", "The dispersion's lines are in the reciprocal axes of the conventional cell, and run from Γ up to the wave that doubles the primitive cell. A point with * is interpolated, which is least sure for the lowest branches, and can make a real mode imaginary.", "Wavevectors q are in the reciprocal axes of the conventional cell.", "The remaining notes are on the crystal's structure and ground state.", "r²SCAN puts the magnetic metals Cr, Fe and Co too low in energy beside many of their compounds, so one that has been made can seem unstable, most of all where that element is among its competing phases.", "r²SCAN can give a metal moments that are too large, or that the real one lacks, and can choose the wrong order."], "caution": "The crystal's structure or ground state is in some doubt; see the notes after the results.", "values": {"has_imaginary_modes": false, "highest_frequency_cm-1": 216, "optical_frequencies_at_gamma_cm-1": [78, 78, 82, 91, 98, 113, 121, 125, 136, 139, 147, 151, 165, 165, 177, 188, 189, 200, 203, 206, 208], "frequencies_at_zone_boundary_cm-1": {"q = (0, 0, 1/2)": [39, 40, 42, 48, 84, 85, 96, 98, 105, 119, 127, 132, 136, 144, 145, 164, 170, 174, 190, 196, 199, 202, 206, 206], "q = (1, 0, 0)": [51, 54, 61, 82, 89, 91, 94, 104, 114, 125, 125, 126, 129, 132, 145, 167, 171, 174, 181, 191, 198, 198, 202, 207], "q = (1, 0, 1/2)": [58, 66, 72, 74, 82, 83, 95, 98, 108, 113, 127, 134, 136, 136, 152, 154, 172, 172, 180, 194, 197, 198, 202, 209], "q = (1/2, 1/2, 0)": [78, 92, 93, 104, 110, 111, 115, 127, 127, 132, 135, 138, 145, 146, 151, 158, 159, 169, 170, 171, 180, 181, 214, 215], "q = (1/2, 1/2, 1/2)": [88, 89, 95, 99, 104, 111, 116, 121, 126, 129, 134, 143, 143, 151, 153, 157, 165, 169, 170, 172, 176, 179, 214, 216]}, "dispersion_cm-1": {"(ζ, 0, 0)": {"ζ = 0": [0, 0, 0, 78, 78, 82, 91, 98, 113, 121, 125, 136, 139, 147, 151, 165, 165, 177, 188, 189, 200, 203, 206, 208], "ζ = 1/4*": [16, 22, 37, 76, 78, 86, 89, 97, 113, 120, 120, 137, 141, 149, 149, 164, 166, 177, 187, 189, 200, 202, 206, 207], "ζ = 1/2*": [30, 39, 69, 72, 78, 84, 95, 96, 110, 112, 122, 132, 142, 144, 150, 165, 168, 175, 184, 190, 199, 201, 205, 207], "ζ = 3/4*": [44, 50, 65, 80, 84, 94, 95, 101, 110, 111, 124, 129, 134, 140, 148, 166, 171, 173, 182, 191, 198, 199, 203, 207], "ζ = 1": [51, 54, 61, 82, 89, 91, 94, 104, 114, 125, 125, 126, 129, 132, 145, 167, 171, 174, 181, 191, 198, 198, 202, 207]}, "(0, ζ, 0)": {"ζ = 0": [0, 0, 0, 78, 78, 82, 91, 98, 113, 121, 125, 136, 139, 147, 151, 165, 165, 177, 188, 189, 200, 203, 206, 208], "ζ = 1/4*": [57, 57, 81, 89, 100, 105, 105, 113, 123, 125, 139, 141, 145, 153, 156, 161, 167, 176, 177, 183, 183, 196, 203, 213], "ζ = 1/2*": [82, 84, 96, 102, 108, 109, 121, 126, 131, 131, 135, 135, 146, 147, 150, 155, 157, 169, 171, 174, 179, 181, 214, 215], "ζ = 3/4*": [78, 81, 88, 92, 99, 101, 108, 119, 122, 125, 127, 140, 145, 146, 162, 164, 165, 169, 178, 184, 192, 196, 201, 211], "ζ = 1": [51, 54, 61, 82, 89, 91, 94, 104, 114, 125, 125, 126, 129, 132, 145, 167, 171, 174, 181, 191, 198, 198, 202, 207]}, "(0, 0, ζ)": {"ζ = 0": [0, 0, 0, 78, 78, 82, 91, 98, 113, 121, 125, 136, 139, 147, 151, 165, 165, 177, 188, 189, 200, 203, 206, 208], "ζ = 1/8*": [9, 11, 22, 74, 75, 81, 97, 97, 116, 121, 124, 132, 139, 147, 150, 164, 166, 178, 186, 192, 199, 203, 206, 208], "ζ = 1/4*": [18, 22, 42, 64, 67, 86, 97, 104, 117, 119, 126, 127, 136, 146, 149, 164, 167, 177, 186, 194, 199, 202, 206, 207], "ζ = 3/8*": [29, 33, 50, 57, 66, 92, 98, 102, 106, 119, 126, 132, 134, 145, 147, 164, 169, 175, 188, 196, 199, 202, 206, 206], "ζ = 1/2": [39, 40, 42, 48, 84, 85, 96, 98, 105, 119, 127, 132, 136, 144, 145, 164, 170, 174, 190, 196, 199, 202, 206, 206]}}, "density_of_states": {"bin_width_cm-1": 20, "percent_of_modes": [0, 1, 3, 6, 12, 14, 15, 15, 16, 10, 9]}, "mean_frequency_cm-1": 139, "mean_frequency_by_element_cm-1": {"Zr": 132, "Fe": 160}, "debye_temperature_of_the_mean_frequency_K": 266, "widest_gap_cm-1": 0, "zero_point_energy_meV_per_atom": 25.8, "vibrational_free_energy_meV_per_atom": {"50 K": 25, "100 K": 21, "200 K": -1, "298 K": -34, "600 K": -179, "1000 K": -431}, "vibrational_entropy_J_per_K_mol_atoms": {"50 K": 3.8, "100 K": 13.1, "200 K": 27.5, "298 K": 36.9, "600 K": 54.0, "1000 K": 66.6}, "isochoric_heat_capacity_J_per_K_mol_atoms": {"50 K": 8.6, "100 K": 17.9, "200 K": 22.8, "298 K": 24.0, "600 K": 24.7, "1000 K": 24.9}, "isochoric_specific_heat_at_298_K_J_per_g_K": 0.291, "mean_on_site_force_constant_N_per_m": {"Zr": 102, "Fe": 92}, "rms_displacement_along_one_axis_at_298_K_Å": {"Zr": 0.086, "Fe": 0.094}, "rms_displacement_along_one_axis_at_0_K_Å": {"Zr": 0.04, "Fe": 0.047}, "rms_displacement_by_axis_at_298_K_Å": {"Zr": {"a": 0.085, "b": 0.087, "c": 0.087}, "Fe": {"a": 0.098, "b": 0.084, "c": 0.1}}}, "structure": {"cell": {"a": 11.049, "b": 3.307, "c": 8.852, "beta": 91.86}, "sites": [["Zr", "4i", 0.0717, 0, 0.2599], ["Zr", "4i", 0.3594, 0, 0.4363], ["Zr", "4i", 0.3662, 0, 0.0535], ["Fe", "4i", 0.2381, 0, 0.7634]], "relaxed_in": "r²SCAN", "starting_structure": "a measured one from the Crystallography Open Database"}, "ground_state": {"method": "r²SCAN", "program": "dft", "energy_above_hull_meV_per_atom": 77, "magnetic_order": "antiferromagnetic"}, "notes_on_the_results": {"notes": ["The zone's boundary is listed only where a wave doubles the cell. The softest mode there has 82% of its kinetic energy on Zr and 18% on Fe, and moves the atoms mostly along a. Zr moves furthest.", "The spectrum has no gap wider than 6 cm⁻¹.", "The forces are those of its calculated antiferromagnetic order at 0 K.", "The remaining notes are on the crystal's structure and ground state.", "The crystal's relaxation began in space group Cmcm with 8 atoms in the primitive cell, and didn't keep that symmetry.", "Against the structure on which the magnetic orders were first compared, the lowest one's relaxation strains the crystal by up to 1.6% and shifts atoms by up to 0.12 Å."]}, "run_times": {"this_property": ["r²SCAN single point, 83 runs (spin-polarised): from 2.1 min (16 atoms, 288 k-points) to 13 min (48 atoms, 96 k-points) on 16 vCPUs, summing to 7.7 h.", "r²SCAN single point, 36 runs (96 atoms, 48 k-points, spin-polarised): 4.5 to 13 min each on 32 vCPUs (AMD EPYC), summing to 4.3 h.", "phonopy, phonon spectrum and thermal properties from given force constants (8 atoms): 2 s on 4 vCPUs (AMD EPYC).", "phonopy, phonon density of states from given force constants (8 atoms): 2 s on 4 vCPUs (AMD EPYC).", "phonopy, phonon dispersion from given force constants (8 atoms): 1 s on 4 vCPUs (AMD EPYC).", "Together these used 261 vCPU-hours."]}}